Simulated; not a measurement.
{"formula": "CsNdHgTe3", "space_group": "Cmcm", "property": "refractive index and optical absorption", "method": {"name": "r²SCAN+rVV10 by independent particles, moved to HSE06's gap, without excitons, local fields, phonons or spin–orbit coupling", "program": "our DFT code", "known_error": "We have no test with 4f electrons held in the core, and in our tests on 54 other crystals with direct gaps over 1.2 eV, it missed the refractive index measured below the gap by 3% on average."}, "notes": ["If p, d or f levels of Hg and Te form a band edge, spin–orbit coupling mixes them, which can shrink the spread between polarisations. The 4f electrons of Nd are held in the core, so every transition from or to them is missing, and the real crystal can absorb light below these onsets.", "The onsets share the error of HSE06's gap. In our tests on six semiconductors with 4f electrons in the core, HSE06's gap was narrower than the measured one, mostly an edge of absorption, by 0.35 eV on average and by up to 0.6.", "The remaining notes are on the crystal's structure and ground state.", "Nd is calculated as trivalent, with its 4f electrons held in the core, so their moment and levels are left out. Its PAW file is pslibrary's, regenerated with an added f projector that was set by agreement with VASP.", "The gap in r²SCAN+rVV10 is typically 20 to 30% too narrow, by our tests.", "With spin–orbit coupling a gap in r²SCAN+rVV10 is usually too narrow, so it needn't be nearer the real one than the gap without.", "The ground state's values with spin–orbit coupling are our DFT code's without it, plus the changes that VASP finds in r²SCAN, since our DFT code can't add it with our PAW files that hold 4f electrons in the core."], "caution": "Some of these results are doubtful; see the notes after them.", "structure": {"cell": {"a": 4.564, "b": 16.683, "c": 11.953}, "sites": [["Cs", "4c", 0, 0.2509, 0.25], ["Nd", "4a", 0, 0, 0], ["Hg", "4c", 0, 0.543, 0.25], ["Te", "4c", 0, 0.9338, 0.25], ["Te", "8f", 0, 0.3707, 0.5489]], "relaxed_in": "r²SCAN+rVV10", "starting_structure": "a calculated one, made by putting other elements into a structure from the Materials Project or the Crystallography Open Database and relaxing it with the learned potential PET-OMat"}, "values": {"refractive_index_at_long_wavelengths": 2.69, "electronic_permittivity": 7.25, "refractive_index_at_589_nm": 3.19, "refractive_index_at_589_nm_by_polarisation": {"along a": 3.3, "along b": 2.94, "along c": 3.31}, "birefringence_at_long_wavelengths": 0.231, "birefringence_at_589_nm": 0.371, "abbe_number": null, "onset_of_direct_absorption_at_1_per_μm_eV": 1.88, "onset_above_band_gap_eV": 0.18, "onset_of_direct_absorption_at_10_per_μm_eV": 2.59, "direct_absorption_at_589_nm_per_μm": 3.3, "efficiency_of_an_ideal_solar_cell_0.5_μm_thick_by_direct_absorption_percent": 23.7}, "ground_state": {"method": "r²SCAN+rVV10", "program": "our DFT code", "energy_above_hull_meV_per_atom": 0, "magnetic_order_without_4f_moments": "none"}, "notes_on_the_results": {"notes": ["Every transition is moved up by 0.42 eV, which makes the least direct gap 1.70 eV, as in HSE06. That is also its band gap.", "The transition across r²SCAN+rVV10's least direct gap, at Γ, is allowed: its Kane energy 2|p|²/m is 1.00 eV, as a mean over polarisations (3.0 along a, 0.00 along b and 0.00 along c).", "Some polarisation reaches 1 per μm at 1.74 eV, and at 2.01 eV all of them do, a spread of 0.27 eV. By axis, it is first reached at 1.74 eV along a, 2.01 eV along b and 1.88 eV along c.", "Up to 9 eV, the mean ε₂, smoothed by 0.1 eV, has peaks of 12 at 3.5 eV and 8.7 at 4.9 eV.", "Light of 589 nm lies above the direct gap, so the index there is the real part of a complex one, which we haven't tested and which can change fast with the wavelength. The mean index rises by 0.1707 from 656 to 486 nm, for an Abbe number of 12.8, which doesn't count, since the crystal absorbs at or near those wavelengths.", "Sunlight (AM1.5G) offers 22.4 mA/cm² above the band gap of 1.70 eV, of which a film 500 nm thick on a mirror, with no reflection at its front, absorbs 18.5. With only the radiative loss of a perfect absorber with that gap, a film's efficiency would be 23.7%.", "Spin–orbit coupling, which is left out, narrows the least direct gap by an estimated 0.23 eV, and may move the onsets by as much. The absorption at 589 nm could then be much stronger.", "The remaining notes are on the crystal's structure and ground state.", "The ground state's band edges weren't searched for again with spin–orbit coupling, so its gap with that may be too wide."]}, "run_times": {"this_property": ["Our DFT code, HSE06 single point with band energies (12 atoms, 48 k-points, bands at 1 k-point): 1.7 min on 32 vCPUs (AMD EPYC).", "Our DFT code, r²SCAN+rVV10 single point with independent-particle optics (12 atoms, 48 k-points, 24-point k-mesh for the optics, 175 bands, k·p interpolation between the k-points): 4.0 min on 4 vCPUs (Intel Xeon).", "Our DFT code, r²SCAN+rVV10 single point with independent-particle optics (12 atoms, 48 k-points, 1 k-point for the optics, 32 empty bands): 76 s on 4 vCPUs (Intel Xeon).", "Together these used 76 vCPU-minutes."]}}